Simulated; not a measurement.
{"formula": "C15H13ClNO2PSe", "space_group": "P-1", "property": "Bader charges", "method": {"name": "r²SCAN+rVV10, with Bader's analysis of the density", "program": "our DFT code", "known_error": "In our tests on over 100 crystals, our DFT code's and VASP's mean charges of an element differed by 0.01 e in the median, and by about 0.3 e at most, in perchlorates, where our DFT code's match a calculation with all the electrons."}, "notes": ["Sites are numbered by element in the order of the structure's list, and are given only where an element's atoms differ by 0.05 e or more.", "A Bader charge is not an oxidation state: in a salt it's usually smaller, and in an alloy it also counts how the atoms share the space.", "Our own script averages the atoms' charges, and gives any maximum of the density on a bond between two like atoms of a non-metal or metalloid to those atoms.", "The remaining notes are on the crystal's structure and ground state.", "In a crystal of molecules, the gap in r²SCAN+rVV10 was typically 35 to 45% narrower than by G₀W₀ in our tests."], "values": {"mean_charges_e": {"C": 0.1, "H": 0.08, "P": 2.46, "O": -1.3, "N": -1.57, "Se": -0.44, "Cl": -0.3}, "charges_of_unlike_sites_e": {"C1": -0.03, "C2": -0.03, "C3": -0.01, "C4": 0.35, "C5": -0.02, "C6": -0.75, "C7": 0.1, "C8": 1.46, "C9": -0.03, "C10": -0.01, "C11": -0.02, "C12": 0.45, "C13": -0.01, "C14": 0.01, "C15": -0.02, "H1": 0.12, "H2": 0.08, "H3": 0.07, "H4": 0.07, "H5": 0.07, "H6": 0.07, "H7": 0.09, "H8": 0.07, "H9": 0.1, "H10": 0.07, "H11": 0.06, "H12": 0.08, "H13": 0.07, "O1": -1.21, "O2": -1.38}, "mean_basin_volumes_Å3": {"C": 10.6, "H": 6.5, "P": 7.8, "O": 16.4, "N": 11.6, "Se": 39.2, "Cl": 30.8}}, "structure": {"cell": {"a": 8.323, "b": 9.845, "c": 9.722, "alpha": 80.27, "beta": 75.79, "gamma": 76.7}, "sites": [["C", "2i", 0.0365, 0.0182, 0.2734], ["C", "2i", 0.017, 0.1449, 0.8609], ["C", "2i", 0.0889, 0.9354, 0.1617], ["C", "2i", 0.0983, 0.4805, 0.7315], ["C", "2i", 0.121, 0.9809, 0.6351], ["C", "2i", 0.1763, 0.1426, 0.7694], ["C", "2i", 0.1908, 0.5808, 0.6218], ["C", "2i", 0.2145, 0.4758, 0.9384], ["C", "2i", 0.2275, 0.0619, 0.6555], ["C", "2i", 0.3113, 0.3976, 0.0451], ["C", "2i", 0.3438, 0.4707, 0.1437], ["C", "2i", 0.3626, 0.2515, 0.0576], ["C", "2i", 0.4232, 0.3992, 0.2515], ["C", "2i", 0.4415, 0.1783, 0.1659], ["C", "2i", 0.471, 0.253, 0.263], ["H", "2i", 0.0238, 0.7907, 0.052], ["H", "2i", -0.016, 0.5399, 0.7926], ["H", "2i", 0.0624, 0.4061, 0.6793], ["H", "2i", 0.1191, 0.0816, 0.2905], ["H", "2i", 0.1598, 0.9183, 0.5467], ["H", "2i", 0.2123, 0.9339, 0.0914], ["H", "2i", 0.2311, 0.6536, 0.6727], ["H", "2i", 0.2977, 0.5261, 0.5487], ["H", "2i", 0.3038, 0.5842, 0.134], ["H", "2i", 0.35, 0.0633, 0.5842], ["H", "2i", 0.4479, 0.4575, 0.3267], ["H", "2i", 0.476, 0.0647, 0.1737], ["H", "2i", 0.4683, 0.8028, 0.6514], ["P", "2i", 0.3154, 0.2398, 0.8041], ["O", "2i", 0.1446, 0.5992, 0.9423], ["O", "2i", 0.3287, 0.1739, 0.9665], ["N", "2i", 0.2007, 0.4024, 0.8332], ["Se", "2i", 0.4523, 0.7647, 0.3381], ["Cl", "2i", 0.0459, 0.6849, 0.517]], "relaxed_in": "r²SCAN+rVV10", "starting_structure": "a measured one from the Crystallography Open Database"}, "ground_state": {"method": "r²SCAN+rVV10", "program": "our DFT code", "energy_above_hull_meV_per_atom": 228, "magnetic_order": "none"}, "notes_on_the_results": {"notes": ["The basins leave out 2% of the cell, where the density is under 0.001 electrons per bohr³.", "The remaining notes are on the crystal's structure and ground state.", "Its volume ends 6% smaller than in the measured structure from which it began. The calculation leaves out thermal and zero-point expansion."]}, "run_times": {"this_property": ["Our DFT code, r²SCAN+rVV10 single point with Bader charges (68 atoms, 60 k-points): 63 s on 16 vCPUs (Intel Xeon)."]}}